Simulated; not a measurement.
{"formula": "Tl2Cr3S6", "space_group": "C2/m", "property": "relaxed structure and formation energy", "method": {"name": "r²SCAN", "program": "our DFT code", "known_error": "On magnetic metals in our tests, it missed measured formation enthalpies by 0.08 eV per atom and volumes by 2% on average. Its competing phases and elements may have used any of our builds. Put on one zero, their energies agreed within 0.13 meV per atom in nine of ten, but about one magnetic run in fifty ended in another state."}, "notes": ["A learned potential took the relaxation's first steps, and DFT finished it. No distortion of lower symmetry was looked for, except any that an order of spins or orbitals brings, so the crystal may be unstable against one.", "The values with spin–orbit coupling rest on a further run, with no atom moved and the spins started along c. All the others leave it out. In our tests on six compounds, our DFT code and VASP differed by 0.01 eV per atom on average in the coupling's effect on the formation energy.", "The hull is built from a list of measured and predicted phases of these elements, in the same method. Most of those were relaxed by a learned potential and then loosely by DFT, which in a few left the potential's cell as it was.", "In our tests the cohesive energies of 22 transition metals missed by 0.4 eV per atom on average, and a compound carries its elements' errors in proportion.", "Without spin–orbit coupling, which lowers free atoms of Tl, Pb, Bi and Po, the cohesive energy is too high.", "The states at the Fermi level are averaged over about 0.1 eV.", "A label such as Cr1 counts that element's sites, in the structure's order.", "The formation energy is relative to hcp Tl, antiferromagnetic bcc Cr and orthorhombic S₈.", "Our list of phases has no other structure of this formula, so none was compared.", "Without a U, r²SCAN can turn an insulating sulfide or selenide with moments into a metal, as r²SCAN did GaV₄S₈ in our tests, though most such metals had no gap in HSE06 either.", "r²SCAN can give a metal moments that are too large, or that the real one lacks, and can choose the wrong order."], "values": {"formation_energy_eV_per_atom": -0.855, "energy_above_hull_meV_per_atom": 14, "cohesive_energy_eV_per_atom": 3.8, "band_gap_eV": 0.0, "states_at_fermi_level_per_eV_per_atom": 0.15, "unenhanced_sommerfeld_coefficient_mJ_per_K2_per_mol_of_atoms": 0.34, "density_g_per_cm3": 5.36, "volume_Å3_per_atom": 21.31, "magnetic_order": "ferromagnetic", "kind_of_order_is_decided_in_this_method": true, "net_moment_μB_per_formula_unit": 8.26, "formation_energy_with_spin_orbit_eV_per_atom": -0.829, "band_gap_with_spin_orbit_eV": 0.0, "states_at_fermi_level_with_spin_orbit_per_eV_per_atom": 0.15, "dimensions_of_bonding": 3, "is_polar": false, "nearest_neighbours_Å": {"Cr–S": 2.39, "Tl–S": 3.08}, "neighbours": {"Tl": "6 S (2 at 3.08, 2 at 3.09 and 2 at 3.10 Å) and 3 Tl (1 at 3.51 and 2 at 3.56 Å)", "Cr1": "6 S (2 at 2.40 and 4 at 2.42 Å) [CrS₆ octahedron, angles 85 to 95°]", "Cr2": "6 S (2 at 2.39, 2 at 2.41 and 2 at 2.43 Å) [CrS₆ octahedron, angles 84 to 95°]", "S1": "3 Cr (1 at 2.40 and 2 at 2.43 Å) and 2 Tl at 3.08 Å", "S2": "3 Cr (1 at 2.39, 1 at 2.41 and 1 at 2.42 Å) and 2 Tl at 3.09 and 3.10 Å"}, "shortest_distances_of_other_pairs_Å": {"Cr–Cr": 3.51}, "lowest_mixture_of_other_formulas": [{"formula": "TlCr3S5", "space_group": "C2/m", "share_of_atoms": 0.818, "formation_energy_eV_per_atom": -0.988, "structure_is_from": "the Materials Project"}, {"formula": "Tl4S3", "space_group": "P2_1/c", "share_of_atoms": 0.136, "formation_energy_eV_per_atom": -0.382, "structure_is_from": "the Materials Project"}, {"formula": "Tl2S5", "space_group": "P2_12_12_1", "share_of_atoms": 0.045, "formation_energy_eV_per_atom": -0.201, "structure_is_from": "the Materials Project"}], "energy_above_that_mixture_meV_per_atom": 14}, "structure": {"cell": {"a": 6.131, "b": 10.646, "c": 7.482, "beta": 106.28}, "sites": [["Tl", "4g", 0, 0.1651, 0], ["Cr", "2c", 0, 0, 0.5], ["Cr", "4h", 0, 0.3299, 0.5], ["S", "4i", 0.2731, 0, 0.3237], ["S", "8j", 0.2277, 0.1667, 0.6787]], "relaxed_in": "r²SCAN", "before_relaxation": {"source": "a calculated one from the Alexandria database", "space_group": "C2/m", "cell": {"a": 6.112, "b": 10.607, "c": 7.585, "beta": 105.85}, "sites": [["Tl", "4g", 0, 0.1654, 0], ["Cr", "2c", 0, 0, 0.5], ["Cr", "4h", 0, 0.3301, 0.5], ["S", "4i", 0.2743, 0, 0.3257], ["S", "8j", 0.2261, 0.1666, 0.6754]]}}, "notes_on_the_results": {"notes": ["Through its 6 S, Tl shares edges with 3 Tl and 6 Cr, and corners with 6 Cr. Through its 6 S, each Cr shares edges with 4 Tl and 6 Cr, and corners with 4 Tl.", "The relaxed crystal is itself among the listed phases, one from Alexandria.", "Its electrons could fill whole bands, but these overlap the next by at least 0.77 eV."]}, "run_times": {"relaxation_and_ground_state": ["The learned potential PET-OMat, first guess at the structure, which DFT may not use (11 atoms): 8 s on 4 vCPUs (AMD EPYC).", "Our DFT code, r²SCAN single point (11 atoms, 45 k-points, spin-polarised): 19 s on 4 vCPUs (Intel Xeon).", "Our DFT code, r²SCAN single point, 18 runs (light settings): from 8 s (11 atoms, 245 k-points) to 53 s (22 atoms, 120 k-points, spin-polarised) on 16 vCPUs (Intel Xeon), summing to 8.1 min.", "Our DFT code, r²SCAN relaxation, 5 runs (spin-polarised): from 22 s (11 atoms, 8×8×8 k-mesh, 3 steps) to 4.3 min (44 atoms, 128 k-points, 4 steps) on 16 vCPUs, summing to 6.6 min.", "Our DFT code, r²SCAN single point with band energies (11 atoms, 8×8×8 k-mesh, bands at 300 k-points, spin-polarised): 40 s on 16 vCPUs (Intel Xeon).", "Our DFT code, r²SCAN single point with density of states (11 atoms, 80 k-points, 640-point k-mesh for the density of states, spin-polarised): 26 s on 16 vCPUs (Intel Xeon).", "Our DFT code, r²SCAN+SOC single point with density of states (11 atoms, 80 k-points, 640-point k-mesh for the density of states): 1.8 min on 16 vCPUs (Intel Xeon).", "Together these used 4.7 vCPU-hours."]}}